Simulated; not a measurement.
{"formula": "FeSnF4", "space_group": "P2_1/c", "property": "band gap", "method": {"name": "HSE06, without phonons or spin–orbit coupling, but for the values that name the coupling", "program": "dft", "known_error": "In our tests on 44 magnetic insulators of 3d metals, HSE06 missed the measured gap, mostly an edge of absorption, by 0.7 eV on average, and was usually too wide."}, "notes": ["Excitations within a partly filled d shell can absorb light far below this gap.", "That is with the moments along c, and is only an estimate, since a magnet's band edges may be other states in the two methods.", "Coordinates of k are in the reciprocal axes of the conventional cell.", "The remaining notes are on the crystal's structure and ground state.", "r²SCAN+U can choose the wrong magnetic order, or give one to a crystal that really has none."], "caution": "The crystal's structure or ground state is in some doubt; see the notes after the results.", "values": {"band_gap_eV": 2.93, "gap_type": "indirect", "valence_top_at": "zone-boundary point k = (0.5, 0.5, −0.5)", "conduction_bottom_at": "zone-boundary point k = (0.5, 0, 0)", "least_direct_gap_eV": 3.05, "least_direct_gap_at": "zone-boundary point k = (0.5, 0, 0)", "band_gap_with_spin_orbit_eV": 2.9, "sizes_of_the_largest_moments_within_atomic_spheres_μB": {"Fe": 3.44}}, "structure": {"cell": {"a": 5.449, "b": 5.648, "c": 5.479, "beta": 92.49}, "sites": [["Fe", "2a", 0, 0, 0], ["Sn", "2d", 0.5, 0, 0.5], ["F", "4e", 0.1512, 0.1925, 0.7052], ["F", "4e", 0.3171, 0.6431, 0.6147]], "relaxed_in": "r²SCAN+U (U = 2.5 eV on Fe)", "starting_structure": "a calculated one from the Alexandria database"}, "ground_state": {"method": "r²SCAN+U", "program": "dft", "energy_above_hull_meV_per_atom": 102, "band_gap_eV": 2.34, "band_gap_with_spin_orbit_eV": 2.31, "magnetic_order": "antiferromagnetic"}, "notes_on_the_results": {"notes": ["The gap with spin–orbit coupling is HSE06's, less the 0.03 eV that the coupling takes from the gap in r²SCAN+U on this structure.", "The remaining notes are on the crystal's structure and ground state.", "Another structure of this formula, one from Alexandria in space group P-1, lies 84 meV per atom below the crystal."]}, "run_times": {"this_property": ["HSE06 single point with band energies (12 atoms, 48 k-points, bands at 4 k-points, spin-polarised): 65 s on 16 vCPUs (AMD EPYC)."]}}